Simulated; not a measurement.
{"formula": "Cs2PtCl4F2", "space_group": "I4/mmm", "property": "orbital make-up of the electronic states", "method": {"name": "r²SCAN+rVV10, with Löwdin's projections of the states", "program": "our DFT code", "known_error": "In our tests on 61 crystals, our DFT code and VASP agreed within 0.05 eV on a centre and 1 point on a share nine times in ten, but another choice of orbitals often changes a share by 10 to 60% of itself, and typically moves a centre by 0.1 eV, or by 0.3 for an early metal's d and 0.7 for a metal's p."}, "notes": ["Our DFT code projects the states on free atoms' orbitals, made orthogonal by Löwdin's method, and our own script averages over energy, so counts and shares are approximate.", "A shell's centre is the mean energy of the middle 80% of its filled states, over all its element's atoms, and its marks are the means around their 10% and 90% points. Its count includes its share of the bonds, so a formally empty shell has one too.", "What a shell has below the lowest energy that is counted, as in the 2s bands of N, O and F, is left out, so its count can be short.", "Energies are from the valence-band top, and states are counted down to −12 eV, or −17 for Cs 5p. A shell may have gaps between its marks, so its centre is a mean and needn't be a level. Weight in a distant band can pull a mark far out, and the centre too.", "The shares of the highest filled and the lowest empty state are means over any states that are degenerate with them. Those within 0.3 eV can differ, since a flatter band nearby can outweigh that state.", "The rest of the states lies in shells that aren't named, such as most elements' outer s, or in no orbital, as between the atoms. Most metals' empty p shells aren't projected on, so their neighbours' counts and shares take in part of that weight.", "The empty d shell of Cs isn't projected on, so the other atoms' shares take in part of that weight.", "These states are calculated without spin–orbit coupling, which would split Cs 5p and Pt 5d.", "The remaining notes are on the crystal's structure and ground state.", "In our tests on compounds of Rh, Ir, Pd, Pt or Au with oxygen or a halogen, the gap in r²SCAN+rVV10 was typically 30 to 50% narrower than HSE06's, which may itself be too wide.", "With spin–orbit coupling a gap in r²SCAN+rVV10 is usually too narrow, so it needn't be nearer the real one than the gap without."], "structure": {"cell": {"a": 6.783, "c": 10.389}, "sites": [["Cs", "4d", 0, 0.5, 0.25], ["Pt", "2a", 0, 0, 0], ["Cl", "8h", 0.2419, 0.2419, 0], ["F", "4e", 0, 0, 0.1893]], "relaxed_in": "r²SCAN+rVV10", "starting_structure": "a calculated one, made by putting other elements into a structure from the Materials Project or the Crystallography Open Database and relaxing it with the learned potential PET-OMat"}, "values": {"filled_shells": {"Cs 5p": {"electrons_per_atom": 6.0, "centre_eV": -6.04, "lower_mark_eV": -6.2, "upper_mark_eV": -5.3}, "Pt 5d": {"electrons_per_atom": 7.8, "centre_eV": -3.23, "lower_mark_eV": -5.4, "upper_mark_eV": -0.2}, "Cl 3p": {"electrons_per_atom": 5.4, "centre_eV": -1.78, "lower_mark_eV": -4.6, "upper_mark_eV": -0.3}, "F 2p": {"electrons_per_atom": 5.6, "centre_eV": -3.05, "lower_mark_eV": -5.4, "upper_mark_eV": -1.1}}, "shares_within_0.3_eV_of_the_valence_band_top_percent": {"Cl 3p": 52, "Pt 5d": 36, "F 2p": 10, "the rest": 2}, "shares_within_0.3_eV_of_the_conduction_band_bottom_percent": {"Cl 3p": 52, "Pt 5d": 41, "the rest": 7}, "shares_of_the_highest_filled_state_percent": {"Cl 3p": 65, "Pt 5d": 34, "the rest": 1}, "shares_of_the_lowest_empty_state_percent": {"Cl 3p": 51, "Pt 5d": 42, "the rest": 7}}, "ground_state": {"method": "r²SCAN+rVV10", "program": "our DFT code", "energy_above_hull_meV_per_atom": 36, "magnetic_order": "none"}, "notes_on_the_results": {"notes": ["The highest energy at which Cs 5p holds most of the states is −5.83 eV, and the next band begins 0.05 eV above that."]}, "run_times": {"this_property": ["Our DFT code, r²SCAN+rVV10 single point with density of states (9 atoms, 5×5×5 k-mesh, 11×11×11 k-mesh for the density of states): 15 s on 16 vCPUs (Intel Xeon)."]}}